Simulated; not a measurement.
{"formula": "Sr2RuAgN", "space_group": "P4/mmm", "property": "Mössbauer parameters", "of": {"nucleus": "99Ru"}, "method": {"name": "r²SCAN", "program": "dft", "known_error": "In our tests its isomer shifts missed 11 measured ones by 0.06 mm/s on average, of a range of 1.9."}, "notes": ["The parameters are for atoms at rest. Velocities are for the γ ray of 89.4 keV. The coupling is eQVzz, for the excited level's tabulated quadrupole moment Q of +231 mb (Stone, IAEA, INDC(NDS)-0833, 2021).", "The isomer shift is against Ru metal, from the density at the nucleus by a straight line that is fitted to the measured shifts of 11 sites. Four of those are complex ions, which we calculated in salts of our own choice. We haven't compared this nucleus's calculated couplings with measured ones."], "structure": {"cell": {"a": 5.425, "c": 3.788}, "sites": [["Sr", "2e", 0, 0.5, 0.5], ["Ru", "1a", 0, 0, 0], ["Ag", "1c", 0.5, 0.5, 0], ["N", "1b", 0, 0, 0.5]], "relaxed_in": "r²SCAN", "starting_structure": "a calculated one from the Alexandria database"}, "values": {"sites": {"Ru": {"isomer_shift_mm_per_s": 0.04, "quadrupole_coupling_mm_per_s": -1.65, "Vzz_1e21_V_per_m2": -21.2, "asymmetry": 0, "Vzz_axis": "along c (towards a neighbouring N)"}}}, "ground_state": {"method": "r²SCAN", "program": "dft", "energy_above_hull_meV_per_atom": 38, "magnetic_order": "none"}, "notes_on_the_results": {"notes": ["By Löwdin's projections, Ru's d orbitals hold 7.18 electrons, and dxy + dx²−y² − (dxz + dyz)/2 − dz² is +1.00, with z along the axis of Vzz. These counts move charge from anions to cations, so they compare only between sites with like neighbours, and to about 0.03 electron. A positive imbalance makes Vzz more positive, but uneven p orbitals, which aren't counted, often outweigh it."]}, "run_times": {"this_property": ["r²SCAN single point with electric field gradients, 2 runs (5 atoms): 16 s (1,584 k-points) and 29 s (3,564 k-points) on 4 vCPUs (AMD EPYC).", "r²SCAN single point (5 atoms, 784 k-points): 12 s on 4 vCPUs (AMD EPYC).", "Together these used 3.8 vCPU-minutes."]}}